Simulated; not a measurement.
{"formula": "Ba2FeNbO6", "space_group": "Fm-3m", "property": "lattice thermal conductivity", "of": {"temperature_K": 300}, "method": {"name": "the phonons' Boltzmann equation with three-phonon, four-phonon and isotope scattering but none by spins, and wave-like tunnelling between branches, on forces from r²SCAN+U", "program": "The DFT code, phono3py 4.13 and FourPhonon 1.3, with our own scripts for the force constants", "known_error": "In our test of r²SCAN near 300 K on 44 crystals that are bonded in three dimensions, it lay typically 13% above single crystals' measured values and 50% above polycrystals', and one in ten was off by a factor of 2. None of those was a metal or a magnet, or held hydrogen."}, "notes": ["The crystal is taken as perfectly ordered, and any mixing of its elements on one kind of site, as in a solid solution, would usually lower the conductivity, and greatly if their masses differ widely.", "The conductivity is a mean over directions, for the perfect lattice as it is at 0 K, whether or not that survives to this temperature.", "The force constants were fitted to the forces in 26 randomly displaced supercells, with Born charges found by perturbation theory with PBEsol+U, on the crystal as relaxed in that, with a U of 3.5 eV on Fe.", "The strongest bonds set the cubic forces' share, which says little of a loosely held atom.", "The carriers' medians are weighted by the heat that each mode carries, and that of the free path needn't be the product of the other two. These medians follow whichever modes still carry the heat, so more scattering can raise them.", "Branches are counted from the lowest at each wavevector.", "The phonons' mesh has 729 wavevectors, and a listed mode's share of the heat is that of all its equivalent wavevectors together. The modes nearest Γ also stand for the longer waves that the mesh misses, so their shares, and those of the lowest frequencies, depend on the mesh.", "Tunnelling between branches is in the conductivity, and is left out of the shares of the heat and of the medians.", "The heat capacity and the diffusivity too are the vibrations' alone.", "Wavevectors q are in the reciprocal axes of the conventional cell.", "The remaining notes are on the crystal's structure and ground state.", "In our tests on oxides, the gap in r²SCAN with a U missed measured ones by 0.5 eV on average, and was about as often too wide as too narrow.", "r²SCAN+U can choose the wrong magnetic order, or give one to a crystal that really has none."], "values": {"conductivity_W_per_m_K": 6.1, "isotopically_pure_conductivity_W_per_m_K": 6.1, "conductivity_in_100_nm_grains_W_per_m_K": 4.6, "frequency_below_which_heat_is_carried_in_100_nm_grains_cm-1": {"50%": 148, "90%": 307}, "percent_of_heat_by_the_lowest_three_branches_in_100_nm_grains": 44, "lattice_thermal_diffusivity_mm2_per_s": 2.4, "isochoric_heat_capacity_MJ_per_m3_K": 2.55, "heat_carriers": {"median_free_path_nm": 11, "median_speed_km_per_s": 3.2, "median_lifetime_ps": 5.0, "percent_of_heat_capacity_that_carries_half_the_heat": 1.8}, "frequency_below_which_heat_is_carried_cm-1": {"50%": 85, "90%": 266}, "percent_of_heat_by_frequency_cm-1": {"0 to 50": 19, "50 to 100": 37, "100 to 150": 6, "150 to 200": 18, "200 to 250": 7, "250 to 300": 4, "300 to 350": 3, "over 350": 5}, "percent_of_heat_by_branch": {"1": 16, "2": 21, "3": 21, "4": 1, "5": 2, "6": 2, "7 to 30": 38}, "modes_that_carry_the_most_heat": [{"branch": 3, "at": "q = (1/9, 1/9, 1/9)", "equivalent_wavevectors": 8, "frequency_cm-1": 53, "speed_km_per_s": 6.4, "lifetime_ps": 25, "percent_of_heat": 11.0}, {"branch": 1, "at": "q = (2/9, 0, 0)", "equivalent_wavevectors": 6, "frequency_cm-1": 36, "speed_km_per_s": 3.6, "lifetime_ps": 54, "percent_of_heat": 5.6}, {"branch": 2, "at": "q = (2/9, 0, 0)", "equivalent_wavevectors": 6, "frequency_cm-1": 36, "speed_km_per_s": 3.6, "lifetime_ps": 54, "percent_of_heat": 5.6}, {"branch": 2, "at": "q = (2/9, 2/9, 0)", "equivalent_wavevectors": 12, "frequency_cm-1": 50, "speed_km_per_s": 3.4, "lifetime_ps": 23, "percent_of_heat": 3.3}, {"branch": 3, "at": "q = (2/9, 2/9, 0)", "equivalent_wavevectors": 12, "frequency_cm-1": 81, "speed_km_per_s": 5.2, "lifetime_ps": 9.4, "percent_of_heat": 3.2}, {"branch": 3, "at": "q = (1/3, 1/9, 1/9)", "equivalent_wavevectors": 24, "frequency_cm-1": 91, "speed_km_per_s": 4.7, "lifetime_ps": 6.2, "percent_of_heat": 3.0}, {"branch": 2, "at": "q = (1/3, 1/9, 1/9)", "equivalent_wavevectors": 24, "frequency_cm-1": 55, "speed_km_per_s": 3.0, "lifetime_ps": 13, "percent_of_heat": 2.7}, {"branch": 2, "at": "q = (1/9, 1/9, 1/9)", "equivalent_wavevectors": 8, "frequency_cm-1": 28, "speed_km_per_s": 3.4, "lifetime_ps": 18, "percent_of_heat": 2.2}], "heat_capacity_weighted_anharmonic_linewidth_percent_of_frequency": 2.5, "cubic_forces_at_classical_thermal_displacements_percent_of_harmonic": 15, "four_phonon_percent_of_heat_carrying_phonons_scattering": 9, "tunnelling_percent_of_conductivity": 9}, "structure": {"cell": {"a": 8.12}, "sites": [["Ba", "8c", 0.25, 0.25, 0.25], ["Fe", "4a", 0, 0, 0], ["Nb", "4b", 0.5, 0.5, 0.5], ["O", "24e", 0.2535, 0, 0]], "relaxed_in": "r²SCAN+U (U = 2.5 eV on Fe)", "starting_structure": "a calculated one from the Alexandria database"}, "ground_state": {"method": "r²SCAN+U", "program": "dft", "energy_above_hull_meV_per_atom": 0, "magnetic_order": "antiferromagnetic"}, "notes_on_the_results": {"notes": ["The forces are those of the antiferromagnetic state that was calculated, at 0 K. Its spins then have less symmetry than the crystal, so the fit averages the force constants over their domains, and misses the harmonic forces by 1.3%. Heat that the spins carry is left out, and so is their scattering of phonons. That scattering would lower the lattice's part, above all where the spins are disordered. In our test at 300 K, MnF₂, MnO and MnTe, and NiO and Fe₂O₃ with a U, came out at 0.7 to 1.4 times their measured conductivities, but Cr₂O₃ at 3.4 times.", "The conductivity would be 9% higher without four-phonon scattering, and 1% higher in the relaxation-time approximation.", "Our own correction for the longest sound waves, which phono3py's mesh samples poorly, gives 12% of the conductivity.", "The grains' walls are taken to scatter every phonon. The conductivity in grains includes 0.52 W/(m K) of tunnelling, which was calculated again with the walls' scattering added to the modes' widths.", "Tunnelling isn't calculated again for the mean values without four-phonon scattering and with one isotope of each element, but is held at 0.52 W/(m K).", "By the fitted force constants, the lowest optical mode at Γ is 125 cm⁻¹, with 100% of its kinetic energy on Ba; and the lowest mode of the waves that double the cell, at L, is 91 cm⁻¹, moving the atoms mostly across the wavevector, with 82% of its kinetic energy on Ba and 13% on Nb. A mode can be low because its atoms are heavy, so these shares needn't show which atom is held most loosely.", "A separate calculation of its harmonic spectrum, by frozen waves, found no imaginary mode at its own wavevectors."]}, "run_times": {"this_property": ["Drawing of randomly displaced supercells: 2 s on 4 vCPUs (AMD EPYC).", "r²SCAN+U single point, 30 runs (spin-polarised): from 17 s (60 atoms, 6 k-points) to 49 s (100 atoms, 2×2×2 k-mesh) on 16 vCPUs (AMD EPYC), summing to 15 min.", "PBEsol+U single point, 2 runs (20 atoms, spin-polarised): 10 s (32 k-points) and 33 s (196 k-points) on 4 vCPUs.", "PBEsol+U relaxation (20 atoms, 32 k-points, spin-polarised, 5 steps): 19 s on 4 vCPUs (AMD EPYC).", "PBEsol+U single point with band energies, 2 runs (20 atoms, 196 k-points, spin-polarised): 15 s (bands at 46 k-points) and 15 s (bands at 8 k-points) on 16 vCPUs (AMD EPYC).", "PBEsol+U DFPT permittivity and Born charges with their ground state (20 atoms, 64 k-points, further k-points of its own for the field's response, spin-polarised): 59 s on 16 vCPUs (AMD EPYC).", "phono3py and FourPhonon, phonon Boltzmann transport with three-phonon scattering and randomly sampled four-phonon processes, after a fit of force constants to given forces (10 atoms, 729 three-phonon q-points): 46 s on 16 vCPUs (AMD EPYC).", "Together these used 4.8 vCPU-hours."]}}